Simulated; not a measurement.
{"formula": "Sr2CaSnS4", "space_group": "P2/m", "property": "band gap", "method": {"name": "HSE06, without phonons or spin–orbit coupling, but for the values that name the coupling", "program": "dft", "known_error": "In our tests on 150 semiconductors to which it gave 1 to 4 eV, HSE06 missed the measured gap by 0.3 eV on average, and was up to about 1 eV too narrow in ionic ones."}, "notes": ["The change that spin–orbit coupling makes to the gap is from HSE06 made self-consistent with it.", "Coordinates of k are in the reciprocal axes of the conventional cell."], "structure": {"cell": {"a": 7.19, "b": 4.164, "c": 7.246, "beta": 109.43}, "sites": [["Sr", "1a", 0, 0, 0], ["Sr", "1f", 0, 0.5, 0.5], ["Ca", "1e", 0.5, 0.5, 0], ["Sn", "1g", 0.5, 0, 0.5], ["S", "2m", 0.2605, 0, 0.7578], ["S", "2n", 0.2574, 0.5, 0.2473]], "relaxed_in": "r²SCAN+rVV10", "starting_structure": "a calculated one from the Alexandria database"}, "values": {"band_gap_eV": 2.45, "gap_type": "indirect", "valence_top_at": "zone-boundary point k = (0, 0, 0.5)", "conduction_bottom_at": "Γ", "least_direct_gap_eV": 2.65, "least_direct_gap_at": "zone-boundary point k = (0.5, 0, 0)", "band_gap_with_spin_orbit_eV": 2.45, "least_direct_gap_with_spin_orbit_eV": 2.62}, "ground_state": {"method": "r²SCAN+rVV10", "program": "dft", "energy_above_hull_meV_per_atom": 57, "band_gap_eV": 1.95, "band_gap_with_spin_orbit_eV": 1.94, "magnetic_order": "none"}, "run_times": {"this_property": ["HSE06 single point with band energies (8 atoms, 48 k-points, bands at 6 k-points): 14 s on 16 vCPUs (AMD EPYC).", "HSE06 single point (8 atoms, 16 k-points): 7 s on 16 vCPUs (Intel Xeon).", "HSE06+SOC single point (8 atoms, 16 k-points): 30 s on 16 vCPUs (AMD EPYC).", "Together these used 14 vCPU-minutes."]}}